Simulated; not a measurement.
{"formula": "Ca2PtAu3Al4", "space_group": "P-4m2", "property": "Bader charges", "method": {"name": "r²SCAN, with Bader's analysis of the density", "program": "our DFT code", "known_error": "In our tests on over 100 crystals, our DFT code's and VASP's mean charges of an element differed by 0.01 e in the median, and by about 0.3 e at most, in perchlorates, where our DFT code's match a calculation with all the electrons."}, "notes": ["Sites are numbered by element in the order of the structure's list, and are given only where an element's atoms differ by 0.05 e or more.", "A Bader charge is not an oxidation state: in a salt it's usually smaller, and in an alloy it also counts how the atoms share the space.", "Our own script averages the atoms' charges, and gives any maximum of the density on a bond between two like atoms of a non-metal or metalloid to those atoms.", "Electrons between the atoms, as in an electride, count as an atom's unless the density has a maximum there.", "The values leave out spin–orbit coupling."], "values": {"mean_charges_e": {"Ca": 1.45, "Pt": -2.09, "Au": -2.53, "Al": 1.7}, "charges_of_unlike_sites_e": {"Au1": -1.75, "Au2": -2.92, "Al1": 1.6, "Al2": 1.6, "Al3": 1.79}, "mean_basin_volumes_Å3": {"Ca": 14.1, "Pt": 29.9, "Au": 34.7, "Al": 8.8}}, "structure": {"cell": {"a": 4.34, "c": 10.49}, "sites": [["Ca", "2g", 0, 0.5, 0.2449], ["Pt", "1a", 0, 0, 0], ["Au", "1b", 0.5, 0.5, 0], ["Au", "2g", 0, 0.5, 0.6367], ["Al", "1c", 0.5, 0.5, 0.5], ["Al", "1d", 0, 0, 0.5], ["Al", "2g", 0, 0.5, 0.8775]], "relaxed_in": "r²SCAN", "starting_structure": "a calculated one from the Alexandria database"}, "ground_state": {"method": "r²SCAN", "program": "our DFT code", "energy_above_hull_meV_per_atom": 47, "magnetic_order": "none"}, "run_times": {"this_property": ["Our DFT code, r²SCAN single point with Bader charges (10 atoms, 432 k-points): 41 s on 4 vCPUs (AMD EPYC)."]}}